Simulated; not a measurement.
{"formula": "Ba2CaOsO6", "space_group": "Fm-3m", "property": "a calculation that gave no result", "of": {"calculation": "magnetocrystalline anisotropy", "settings": {"functional": "r2SCAN", "self-consistent": false}}, "method": {"name": "magnetocrystalline anisotropy, for the crystal as relaxed in r²SCAN", "program": "dft"}, "notes": ["The remaining notes are on the crystal's structure and ground state.", "Without a U, r²SCAN can turn an insulating oxide or halide with moments into a metal.", "The magnetic orders were compared without spin–orbit coupling, which is strong on Os, and can change which is lowest.", "r²SCAN can give a metal moments that are too large, or that the real one lacks, and can choose the wrong order."], "caution": "The crystal's structure or ground state is in some doubt; see the notes after the results.", "structure": {"cell": {"a": 8.365}, "sites": [["Ba", "8c", 0.25, 0.25, 0.25], ["Ca", "4a", 0, 0, 0], ["Os", "4b", 0.5, 0.5, 0.5], ["O", "24e", 0.2705, 0, 0]], "relaxed_in": "r²SCAN", "starting_structure": "a measured one from the Crystallography Open Database"}, "ground_state": {"method": "r²SCAN", "program": "dft", "energy_above_hull_meV_per_atom": 0, "magnetic_order": "ferromagnetic", "kind_of_order_is_decided_in_this_method": false}, "notes_on_the_results": {"notes": ["No orbital moments are given, since the spins' response to spin–orbit coupling could not be solved. By its cubic symmetry the crystal has no anisotropy of second order.", "The remaining notes are on the crystal's structure and ground state.", "The magnetic order is undecided, since the lowest states are too close to rank with confidence.", "The Os ions lie on a symmetry axis and, by a rough count from the net moment, may have their d level partly filled. Uniform strains that split it led to no clearly lower state, but no run started from a Jahn–Teller distortion that alternates from ion to ion. So r²SCAN could have missed a gap that needs such a distortion, or an order of the orbitals or charges."]}, "run_times": {"this_calculation": ["r²SCAN single point with force-theorem magnetic anisotropy, stopped by an error (10 atoms, 7×7×7 k-mesh, spin-polarised): 16 s on 16 vCPUs (AMD EPYC)."]}}